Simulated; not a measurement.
{"formula": "ZnCr2O4", "space_group": "Fd-3m", "property": "the elastic constants, and the bulk, shear and Young's moduli", "method": {"name": "small strains, starting from the crystal as relaxed in RPBE", "program": "our DFT code", "run_in": "RPBE", "as_run": ["Our DFT code strained the relaxed crystal, in RPBE."], "in_general": "The cell is strained slightly along each independent direction, its atoms are relaxed, and the elastic constants are read from the stresses, in the ground state's own method and magnetic order. The moduli are Hill's means for a dense polycrystal at 0 K. They say how a perfect crystal gives at first, and nothing of when it yields or breaks. Our DFT code, VASP or ABINIT gives the forces and stresses, and our own scripts fit the constants to them. Outside our DFT code they also relax the atoms, and they correct VASP's stress for its cutoff."}, "notes": ["Our DFT code strained the relaxed crystal, in RPBE."], "values": {"bulk_modulus_in_GPa": 162, "shear_modulus_in_GPa": 66, "Young's_modulus_in_GPa": 174}, "structure": {"origin_choice": 2, "cell": {"a": 8.468}, "sites": [["Zn", "8a", 0.125, 0.125, 0.125], ["Cr", "16d", 0.5, 0.5, 0.5], ["O", "32e", 0.2618, 0.2618, 0.2618]], "relaxed_in": "RPBE", "starting_structure": "a measured one from the Crystallography Open Database"}, "notes_on_the_results": {"notes": ["Elastic constants in GPa (atoms relaxed under strains of about 1%, averaged over magnetic domains): C₁₁ = 234, C₁₂ = 126, C₄₄ = 75.3.", "A polycrystal, by Hill's mean: bulk modulus 162 GPa, shear modulus 65.9 GPa, Young's modulus 174 GPa, Poisson's ratio 0.32."]}, "run_times": {"this_calculation": ["Our DFT code, RPBE relaxation in a fixed cell for the elastic constants, 5 runs (28 atoms, 64 k-points, spin-polarised): from 74 s (3 steps) to 6.3 min (5 steps) on 16 vCPUs (Intel Xeon), summing to 21 min."]}}